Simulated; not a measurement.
{"formula": "LiSr3IrO6", "space_group": "C2/c", "property": "phonon spectrum", "method": {"name": "harmonic phonons by finite displacements in r²SCAN", "program": "The DFT code for the forces and phonopy 4.13 for the interpolation, with our own scripts for the force constants and sums", "known_error": "In our tests of r²SCAN on magnetic insulators, mostly with a U, the highest optical frequency at Γ, without any longitudinal shift, was typically 1% from the measured one and at worst 35% (17 crystals), and the entropy, which lacks the spins' part, up to 22% too low (4)."}, "notes": ["The force constants are from frozen waves at 6 distinct wavevectors, on a superlattice that is at least 13 Å across.", "The LO–TO splitting is from Born charges and ε∞ found by perturbation theory with PBEsol+U, on the crystal as relaxed in PBEsol+U, with a U of 2.5 eV on Ir, so the longitudinal modes and the highest frequency are less sure than the rest.", "The sums over the modes are given whether or not the crystal survives to each temperature, and leave out anharmonicity, thermal expansion and the spins' part.", "An instability between the calculated wavevectors could be missed, as could a weak one to a uniform strain.", "The Debye temperature is that of a Debye spectrum with the same mean frequency, and can lie far from the usual one, which rests on the sound waves.", "The dispersion's lines are in the reciprocal axes of the conventional cell, and run from Γ up to the wave that doubles the primitive cell. A point with * is interpolated, which is least sure for the lowest branches, and can make a real mode imaginary. At ζ = 0 the longitudinal modes have their shift for that direction.", "Wavevectors q are in the reciprocal axes of the conventional cell.", "The values leave out spin–orbit coupling.", "The remaining notes are on the crystal's structure and ground state.", "The magnetic orders were compared without spin–orbit coupling, which is strong on Ir, and can change which is lowest.", "r²SCAN can choose the wrong magnetic order, or give one to a crystal that really has none."], "caution": "The crystal's structure or ground state is in some doubt; see the notes after the results.", "values": {"has_imaginary_modes": false, "highest_frequency_cm-1": 689, "optical_frequencies_at_gamma_cm-1": [108, 111, 116, 117, 119, 119, 120, 124, 125, 128, 147, 147, 150, 158, 162, 169, 169, 178, 178, 192, 195, 195, 197, 197, 198, 201, 219, 223, 235, 259, 264, 265, 275, 289, 296, 307, 310, 320, 326, 329, 341, 353, 354, 369, 378, 380, 384, 384, 394, 400, 427, 521, 529, 546, 561, 571, 574, 575, 604, 605, 621, 635, 689], "frequencies_at_zone_boundary_cm-1": {"q = (1, 0, 0)": [67, 80, 87, 90, 101, 103, 113, 118, 118, 122, 126, 132, 140, 141, 144, 145, 149, 159, 159, 170, 179, 179, 180, 186, 191, 194, 199, 200, 207, 221, 226, 233, 240, 262, 273, 288, 293, 306, 308, 310, 331, 333, 340, 349, 349, 350, 372, 374, 376, 389, 396, 399, 405, 410, 526, 529, 550, 565, 568, 593, 594, 612, 637, 651, 653, 667], "q = (1/2, 1/2, 0)": [69, 69, 76, 80, 101, 105, 111, 114, 129, 129, 131, 135, 136, 139, 141, 142, 146, 147, 161, 165, 182, 185, 192, 193, 197, 198, 203, 203, 208, 209, 232, 235, 249, 250, 282, 283, 293, 298, 307, 314, 321, 327, 349, 349, 355, 364, 369, 369, 379, 387, 388, 393, 413, 414, 528, 536, 550, 562, 573, 576, 594, 605, 628, 636, 658, 673], "q = (0, 0, 1/2)": [72, 72, 75, 75, 106, 106, 112, 112, 129, 129, 133, 133, 138, 138, 143, 143, 146, 146, 164, 164, 185, 185, 193, 193, 195, 195, 201, 201, 206, 206, 239, 239, 247, 247, 285, 285, 294, 294, 308, 308, 327, 327, 343, 343, 363, 363, 371, 371, 379, 379, 393, 393, 412, 412, 537, 537, 560, 560, 579, 579, 601, 601, 612, 612, 669, 669], "q = (1/2, 1/2, 1/2)": [73, 75, 84, 88, 97, 101, 113, 114, 116, 125, 131, 133, 139, 144, 145, 150, 151, 161, 163, 170, 176, 176, 184, 184, 189, 196, 200, 204, 207, 216, 218, 233, 251, 267, 270, 290, 296, 299, 312, 316, 326, 330, 340, 345, 348, 362, 366, 371, 379, 388, 391, 403, 404, 412, 535, 535, 549, 564, 579, 582, 587, 615, 623, 649, 659, 662], "q = (1, 0, 1/2)": [96, 96, 98, 98, 100, 100, 119, 119, 124, 124, 126, 126, 133, 133, 137, 137, 162, 162, 171, 171, 173, 173, 182, 182, 193, 193, 198, 198, 201, 201, 232, 232, 242, 242, 280, 280, 308, 308, 315, 315, 328, 328, 338, 338, 353, 353, 369, 369, 385, 385, 392, 392, 411, 411, 533, 533, 568, 568, 588, 588, 621, 621, 632, 632, 650, 650]}, "dispersion_cm-1": {"(ζ, 0, 0)": {"ζ = 0": [0, 0, 0, 108, 111, 116, 118, 119, 119, 120, 124, 125, 128, 147, 150, 150, 159, 162, 169, 169, 178, 178, 192, 195, 195, 197, 197, 201, 203, 219, 232, 235, 259, 265, 273, 289, 289, 296, 310, 315, 326, 329, 341, 343, 353, 354, 369, 378, 384, 384, 386, 394, 405, 427, 521, 533, 555, 561, 574, 575, 604, 605, 621, 633, 635, 689], "ζ = 1/2*": [45, 51, 88, 96, 105, 106, 111, 114, 119, 123, 125, 133, 138, 139, 141, 145, 155, 159, 160, 168, 170, 187, 188, 190, 195, 198, 203, 203, 211, 212, 232, 236, 248, 251, 282, 282, 291, 299, 311, 312, 323, 339, 340, 348, 351, 365, 372, 372, 376, 378, 392, 399, 406, 418, 525, 535, 547, 565, 571, 585, 589, 618, 634, 638, 640, 679], "ζ = 1": [67, 80, 87, 90, 101, 103, 113, 118, 118, 122, 126, 132, 140, 141, 144, 145, 149, 159, 159, 170, 179, 179, 180, 186, 191, 194, 199, 200, 207, 221, 226, 233, 240, 262, 273, 288, 293, 306, 308, 310, 331, 333, 340, 349, 349, 350, 372, 374, 376, 389, 396, 399, 405, 410, 526, 529, 550, 565, 568, 593, 594, 612, 637, 651, 653, 667]}, "(0, ζ, 0)": {"ζ = 0": [0, 0, 0, 108, 111, 116, 117, 119, 119, 120, 124, 125, 128, 147, 147, 150, 158, 169, 169, 172, 178, 179, 192, 195, 195, 197, 198, 201, 218, 219, 223, 238, 259, 264, 265, 275, 289, 296, 307, 311, 320, 326, 341, 350, 353, 354, 369, 378, 380, 384, 394, 399, 400, 427, 529, 530, 546, 561, 571, 574, 585, 604, 621, 635, 640, 689], "ζ = 1/2*": [45, 55, 91, 91, 99, 108, 114, 117, 121, 121, 127, 132, 135, 137, 140, 150, 154, 162, 164, 172, 181, 182, 185, 186, 197, 200, 200, 203, 210, 215, 223, 236, 247, 263, 269, 286, 295, 297, 304, 312, 326, 334, 338, 347, 354, 354, 365, 378, 381, 389, 394, 396, 403, 420, 529, 532, 549, 553, 568, 585, 602, 602, 624, 642, 644, 682], "ζ = 1": [67, 80, 87, 90, 101, 103, 113, 118, 118, 122, 126, 132, 140, 141, 144, 145, 149, 159, 159, 170, 179, 179, 180, 186, 191, 194, 199, 200, 207, 221, 226, 233, 240, 262, 273, 288, 293, 306, 308, 310, 331, 333, 340, 349, 349, 350, 372, 374, 376, 389, 396, 399, 405, 410, 526, 529, 550, 565, 568, 593, 594, 612, 637, 651, 653, 667]}, "(0, 0, ζ)": {"ζ = 0": [0, 0, 0, 108, 111, 116, 117, 119, 119, 120, 124, 125, 129, 147, 150, 150, 162, 169, 169, 169, 178, 178, 192, 195, 195, 197, 197, 201, 203, 219, 228, 235, 259, 265, 275, 283, 289, 296, 307, 310, 326, 329, 341, 347, 353, 355, 369, 378, 382, 384, 384, 394, 408, 427, 521, 546, 555, 561, 574, 575, 604, 605, 612, 621, 635, 689], "ζ = 1/4*": [38, 38, 63, 101, 101, 112, 113, 114, 121, 123, 127, 135, 137, 141, 145, 151, 153, 160, 166, 168, 176, 185, 193, 193, 196, 197, 200, 201, 203, 211, 230, 238, 254, 256, 282, 287, 287, 301, 304, 311, 321, 329, 344, 348, 356, 356, 370, 376, 380, 388, 388, 388, 408, 422, 527, 546, 550, 570, 570, 579, 596, 609, 610, 618, 647, 684], "ζ = 1/2": [72, 72, 75, 75, 106, 106, 112, 112, 129, 129, 133, 133, 138, 138, 143, 143, 146, 146, 164, 164, 185, 185, 193, 193, 195, 195, 201, 201, 206, 206, 239, 239, 247, 247, 285, 285, 294, 294, 308, 308, 327, 327, 343, 343, 363, 363, 371, 371, 379, 379, 393, 393, 412, 412, 537, 537, 560, 560, 579, 579, 601, 601, 612, 612, 669, 669]}}, "density_of_states": {"bin_width_cm-1": 40, "percent_of_modes": [0, 3, 10, 14, 13, 8, 4, 8, 8, 10, 3, 0, 0, 5, 5, 4, 3, 0]}, "mean_frequency_cm-1": 295, "mean_frequency_by_element_cm-1": {"Li": 276, "Sr": 147, "Ir": 195, "O": 388}, "debye_temperature_of_the_mean_frequency_K": 565, "widest_gap_cm-1": 94, "branch_groups": [{"branches": 54, "range_cm-1": [0, 427], "kinetic_energy_percent": {"O": 46, "Sr": 33, "Li": 11, "Ir": 10}}, {"branches": 12, "range_cm-1": [521, 689], "kinetic_energy_percent": {"O": 94}}], "zero_point_energy_meV_per_atom": 54.8, "vibrational_free_energy_meV_per_atom": {"50 K": 55, "100 K": 53, "200 K": 41, "298 K": 22, "600 K": -77, "1000 K": -265}, "vibrational_entropy_J_per_K_mol_atoms": {"50 K": 1.5, "100 K": 6.0, "200 K": 15.5, "298 K": 23.1, "600 K": 38.7, "1000 K": 51.0}, "isochoric_heat_capacity_J_per_K_mol_atoms": {"50 K": 3.6, "100 K": 9.9, "200 K": 17.3, "298 K": 20.6, "600 K": 23.7, "1000 K": 24.5}, "isochoric_specific_heat_at_298_K_J_per_g_K": 0.406, "mean_on_site_force_constant_N_per_m": {"Li": 34, "Sr": 125, "Ir": 686, "O": 166}, "rms_displacement_along_one_axis_at_298_K_Å": {"Li": 0.143, "Sr": 0.077, "Ir": 0.058, "O": 0.088}, "rms_displacement_along_one_axis_at_0_K_Å": {"Li": 0.098, "Sr": 0.038, "Ir": 0.026, "O": 0.059}, "rms_displacement_by_axis_at_298_K_Å": {"Li": {"a": 0.132, "b": 0.145, "c": 0.151}, "Sr": {"a": 0.078, "b": 0.077, "c": 0.076}, "Ir": {"a": 0.06, "b": 0.057, "c": 0.057}, "O": {"a": 0.089, "b": 0.088, "c": 0.088}}}, "structure": {"cell": {"a": 9.163, "b": 9.646, "c": 6.757, "beta": 92.5}, "sites": [["Li", "4e", 0, 0.7391, 0.25], ["Sr", "4e", 0, 0.3924, 0.25], ["Sr", "8f", 0.1842, 0.0713, 0.3934], ["Ir", "4c", 0.25, 0.25, 0], ["O", "8f", 0.0721, 0.1524, 0.0553], ["O", "8f", 0.1297, 0.4138, 0.9137], ["O", "8f", 0.2264, 0.1843, 0.7184]], "relaxed_in": "r²SCAN", "starting_structure": "a calculated one from the Materials Project"}, "ground_state": {"method": "r²SCAN", "program": "dft", "energy_above_hull_meV_per_atom": 0, "magnetic_order": "antiferromagnetic"}, "notes_on_the_results": {"notes": ["The optical frequencies at Γ are without the shift of the longitudinal modes, which takes none above the highest.", "The zone's boundary is listed only where a wave doubles the cell. The softest mode there has 44% of its kinetic energy on Sr, 41% on Ir and 14% on O.", "The forces are those of its calculated antiferromagnetic order at 0 K.", "The remaining notes are on the crystal's structure and ground state.", "The crystal's relaxation began in space group R-3c with 22 atoms in the primitive cell, and didn't keep that symmetry.", "Against the structure on which the magnetic orders were first compared, the lowest one's relaxation strains the crystal by up to 1.3% and shifts atoms by up to 0.11 Å.", "The ground state's band edges weren't searched for again with spin–orbit coupling, so its gap with that may be too wide.", "Without a U, the gap in r²SCAN of a compound with moments on an open d shell can be several times too narrow.", "By the formula's charges, its Ir has four 5d electrons, and in an octahedron spin–orbit coupling usually leaves such an ion with no moment (J = 0). So the real crystal may well have no moments on Ir, and no order of them. In our tests K₂OsBr₆ and Ba₂YIrO₆ kept their moments even with the coupling, though both are really non-magnetic (Warzanowski et al., doi:10.1103/PhysRevB.108.125120, 2023; and Hammerath et al., arXiv:1707.06027, 2017)."]}, "run_times": {"this_property": ["r²SCAN single point, 161 runs (spin-polarised): from 82 s (44 atoms, 120 k-points) to 14 min (88 atoms, 60 k-points) on 16 vCPUs (AMD EPYC), summing to 15 h.", "PBEsol+U single point, 4 runs (44 atoms, spin-polarised): from 9 s (16 k-points) to 33 s (72 k-points) on 16 vCPUs (AMD EPYC), summing to 80 s.", "PBEsol+U search for the lowest filling of the orbitals (44 atoms, 6 k-points, spin-polarised, light settings): 4.1 min on 4 vCPUs (AMD EPYC).", "PBEsol+U relaxation (44 atoms, 45 k-points, spin-polarised, 8 steps): 44 s on 16 vCPUs (AMD EPYC).", "PBEsol+U single point with band energies, 3 runs (44 atoms, 72 k-points, spin-polarised): from 38 s (bands at 19 k-points) to 98 s (bands at 88 k-points) on 16 vCPUs (AMD EPYC), summing to 3.0 min.", "PBEsol+U DFPT permittivity and Born charges with their ground state (44 atoms, 72 k-points, further k-points of its own for the field's response, spin-polarised): 4.3 min on 16 vCPUs (AMD EPYC).", "phonopy, phonon spectrum and thermal properties from given force constants (22 atoms): 5 s on 4 vCPUs (AMD EPYC).", "phonopy, phonon density of states from given force constants (22 atoms): 2 s on 4 vCPUs (AMD EPYC).", "phonopy, phonon dispersion from given force constants (22 atoms): 2 s on 4 vCPUs (AMD EPYC).", "Together these used 248 vCPU-hours."]}}